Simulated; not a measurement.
{"formula": "TaMo7", "space_group": "Cmmm", "property": "optical response and colour of a metal", "method": {"name": "r²SCAN", "program": "dft", "known_error": "In our tests on 21 metals, its reflectance near 633 nm missed the measured one by 4 percentage points in the median, but by 19 to 28 in copper, TiN and AuAl₂, and in an earlier test by 38 in VN."}, "notes": ["The spectrum is that of independent particles, without local fields or spin–orbit coupling. The free electrons' damping isn't calculated, but taken as 0.1 eV. The transitions between bands are smeared by 0.1 eV, and their lifetimes, which would smooth peaks and dips, are left out.", "A reflectance is a flat surface's at normal incidence, and the colour is that of its mirror reflection in daylight. They and ε are means over polarisations. The film is free-standing and has that mean ε, and the sunlight is AM1.5G. The sphere is far smaller than the wavelength, and a value for a range is a mean over photon energy.", "The lowest plasmon is taken as the first energy at which ε₁ rises through zero with an ε₂ under 2, or under 5 if that zero is sharp. The strongest peak of energy loss can lie far higher. Over 8 eV ε₁ often grazes zero, so the plasmon can be many eV wide, and another zero could have counted. Its energy hasn't been tested against measurement."], "values": {"unscreened_plasma_energy_of_free_electrons_eV": 7.76, "polarisation_of_plasmon_and_onset": "none, as they are those of the mean ε", "lowest_plasmon_eV": 11.08, "interband_onset_eV": null, "reflectance_percent": {"450 nm": 60, "550 nm": 59, "633 nm": 60, "650 nm": 60}, "permittivity_at_633_nm": {"ε1": 0.08, "ε2": 29}, "interband_ε2": {"0.5 eV": 29, "0.75 eV": 24, "1 eV": 26, "1.25 eV": 31, "1.5 eV": 33, "2 eV": 29, "3 eV": 22, "5 eV": 19}, "colour_CIELAB": {"L*": 81, "a*": 0, "b*": -1, "C*": 1}, "sunlight_absorbed_by_an_opaque_piece_percent": 34, "daylight_through_a_10_nm_film_percent": 14, "width_of_hyperbolic_range_eV": 0.0, "absorption_of_a_small_sphere_in_water_um2_per_um3": {"400 to 700 nm": 9.5, "700 to 1350 nm": 4.0}, "mean_interband_ε2_from_800_to_2500_nm": 28}, "structure": {"cell": {"a": 6.337, "b": 8.956, "c": 4.479}, "sites": [["Ta", "2a", 0, 0, 0], ["Mo", "2b", 0.5, 0, 0], ["Mo", "4e", 0.25, 0.25, 0], ["Mo", "4h", 0.2529, 0, 0.5], ["Mo", "4j", 0, 0.249, 0.5]], "relaxed_in": "r²SCAN", "starting_structure": "a calculated one from the Alexandria database"}, "ground_state": {"method": "r²SCAN", "program": "dft", "energy_above_hull_meV_per_atom": 7, "magnetic_order": "none"}, "notes_on_the_results": {"notes": ["The free electrons' plasma energy is 7.76 eV (7.8 along a, 7.8 along b and 7.7 along c). The mean ε₁ first rises through zero at 1.95 eV, but with an ε₂ of 29 that is too damped to count as a plasmon. The lowest zero that is sharp, or has little loss, is the plasmon at 11.08 eV.", "Up to 8 eV, the mean ε₂ of the transitions between bands has local peaks of 33 at 1.5 eV and 25 at 4.4 eV. It is already over 1 at 0.3 eV, the lowest energy that is looked at, so no onset is given. A clear window, in which it stays under 1 just above the plasmon, is looked for only where the plasmon lies under 5 eV.", "At 633 nm, by axis, ε is −0.11 + 31i along a, 0.91 + 29i along b and −0.57 + 28i along c.", "The absorption of a small sphere of it in water has no strong, clear peak between 0.5 and 5 eV, but rises to 25 μm² per μm³ by 5 eV. The sphere's plasmon needs ε₁ near −3.5 and a small ε₂.", "From 3.95 eV to 4.23 eV, ε₁ is negative for one polarisation and positive for another, and that is the widest of several such stretches. But to count as hyperbolic it has to be larger in size than ε₂ in both, and no such range is 0.05 eV wide. Within that stretch it comes nearest at 4.01 eV, where ε is 0.50 + 23i along a, −0.53 + 24i along b and −0.02 + 24i along c."]}, "run_times": {"this_property": ["r²SCAN single point with independent-particle optics (8 atoms, 480 k-points, 240-point k-mesh for the optics, 138 bands, k·p interpolation between the k-points): 98 s on 4 vCPUs (Intel Xeon)."]}}